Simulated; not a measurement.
{"series": "Water molecules in amorphous In–Ga–Zn oxides with In:Zn = 3:1", "what_changes": "Ga's share of the cations, and the rate of cooling where the members' names differ in it", "about": "These values are gathered from the members' own records, and the series may have further members that aren't given here. A pair of members is compared in the methods that have both. The methods disagree on it if two put it in opposite orders, each by more than any stated margin, and it's otherwise too close to tell if one is within that margin. Signs are counted likewise. A percentage is null where the mean size is within the margin. Agreement between methods doesn't show that they're right.", "quantities": [{"quantity": "the mean over sites of the formation energy at charge 0, as two hydroxyls, in eV", "methods_and_checks": ["Plane-wave PAW DFT in our DFT code, in periodic amorphous cells of about 72 metal atoms that a learned potential quenched and r²SCAN relaxed. r²SCAN found the structures, and the hybrids are single points there. DD-PBE0 has 1/ε∞ of exact exchange, and HISS is a double range-separated hybrid. Each site is an O that was chosen beside its cell's widest void. \"HSE06, relaxed\" is no single point, but has each structure converged again in HSE06. At each charge DFT relaxed starting structures about the site. Where a first round of those gave a form of the wanted sort, with an even number of electrons, a learned potential proposed more. The lowest form of that sort was taken, which needn't be the lowest in the cell. Where hops were searched, it then settled, step by step, into any lower minimum that it reaches with its charge kept, either over less than 0.2 eV or, if that minimum is no hop away, by a way no higher than its lowest hop. The film wasn't annealed about it. Only the neutral molecule was searched, whole or split into two hydroxyls. For those, each H in turn was also tried on every O within 6 Å of the chosen one, so they needn't be neighbours. The first starts lay within about 3.5 Å of the chosen O, and were followed wherever they relaxed to. No dispersion correction was added, which would lower a molecule's energy in the film. Its turning and rattling are treated as harmonic vibrations, which is crude in a wide void. A formation energy counts from the free molecule at rest. A site that has no such form, as one that traps nothing, has no value. Two sites that lead to one form count once. The methods share their sites, so they can agree on a difference that is only the sites' scatter. At 30 sites of ten such defects in three compositions, r²SCAN's search was repeated with up to twice the starts and other random shakes. Of their 55 forms, 51 kept their energy within 0.05 eV. The other four differed by 0.3 to 0.5 eV (20 to 35% of r²SCAN's mean gap), two each way, so a search can miss a lower form. In cells four times as large, relaxed again in r²SCAN at the lower cutoff and with no new search, 55 formation energies moved by 0.13 eV, and 39 levels by 0.12 (root mean squares; both about 9% of that gap). Those of charged added O, of two holes and of two trapped electrons moved by up to 0.5. At the same structures, 16 r²SCAN levels differed in VASP by 0.04 eV, and 47 formation energies by 0.08 (root mean squares; 3 and 6% of that gap). No energy or level of this defect in an amorphous film was compared with a measurement, so those and their trends with composition are unchecked. In crystals, the enthalpies of making Zn(OH)₂, GaOOH and In(OH)₃ from their metals' oxides and water vapour were compared with measured ones, at 298 K and with r²SCAN's harmonic modes. HSE06's were 20% off (0.14 eV for each H₂O; a root mean square), within our bar of 0.2 eV, DD-PBE0's 19%, HISS's 18% and r²SCAN's 6%. HSE06's changes between metals were off by 97% of the measured changes (0.2 eV), which misses our bar of 50%, mostly as it binds GaOOH's water too weakly. The other hybrids' were about as far off, and r²SCAN's by 25%."], "members": [{"member": "In:Ga:Zn = 3:1:1, cooled at 10 K/ps", "note": "Over 8 of 8 sites, with a standard error of about 0.09.", "r²SCAN": -1.17, "HSE06": -0.9, "DD-PBE0": -0.93, "HISS": -1.12, "HSE06, relaxed": -0.9}, {"member": "In:Ga:Zn = 3:2:1, cooled at 10 K/ps", "note": "Over 7 of 8 sites, with a standard error of about 0.16.", "r²SCAN": -1.16, "HSE06": -0.83, "DD-PBE0": -0.87, "HISS": -0.98, "HSE06, relaxed": -0.83}], "agreement": {"margin": 0.23, "all methods": {"on_each_member's_sign": {"agree": 2, "disagree": 0}, "on_each_pair's_order": {"agree": 0, "disagree": 0, "too_close_to_tell": 1}}, "HSE06 against r²SCAN": {"on_each_member's_sign": {"agree": 2, "disagree": 0}, "on_each_pair's_order": {"agree": 0, "disagree": 0, "too_close_to_tell": 1}, "mean_difference": 0.3, "mean_absolute_difference_as_percent_of_the_mean_size": 25.8, "mean_absolute_difference_in_changes_between_members_as_percent_of_their_mean_size": null}, "DD-PBE0 against r²SCAN": {"on_each_member's_sign": {"agree": 2, "disagree": 0}, "on_each_pair's_order": {"agree": 0, "disagree": 0, "too_close_to_tell": 1}, "mean_difference": 0.265, "mean_absolute_difference_as_percent_of_the_mean_size": 22.7, "mean_absolute_difference_in_changes_between_members_as_percent_of_their_mean_size": null}, "HISS against r²SCAN": {"on_each_member's_sign": {"agree": 2, "disagree": 0}, "on_each_pair's_order": {"agree": 0, "disagree": 0, "too_close_to_tell": 1}, "mean_difference": 0.115, "mean_absolute_difference_as_percent_of_the_mean_size": 9.9, "mean_absolute_difference_in_changes_between_members_as_percent_of_their_mean_size": null}, "HSE06, relaxed against r²SCAN": {"on_each_member's_sign": {"agree": 2, "disagree": 0}, "on_each_pair's_order": {"agree": 0, "disagree": 0, "too_close_to_tell": 1}, "mean_difference": 0.3, "mean_absolute_difference_as_percent_of_the_mean_size": 25.8, "mean_absolute_difference_in_changes_between_members_as_percent_of_their_mean_size": null}}}, {"quantity": "the mean over sites of the formation energy at charge 0, as a whole molecule, in eV", "methods_and_checks": ["Plane-wave PAW DFT in our DFT code, in periodic amorphous cells of about 72 metal atoms that a learned potential quenched and r²SCAN relaxed. r²SCAN found the structures, and the hybrids are single points there. DD-PBE0 has 1/ε∞ of exact exchange, and HISS is a double range-separated hybrid. Each site is an O that was chosen beside its cell's widest void. \"HSE06, relaxed\" is no single point, but has each structure converged again in HSE06. At each charge DFT relaxed starting structures about the site. Where a first round of those gave a form of the wanted sort, with an even number of electrons, a learned potential proposed more. The lowest form of that sort was taken, which needn't be the lowest in the cell. Where hops were searched, it then settled, step by step, into any lower minimum that it reaches with its charge kept, either over less than 0.2 eV or, if that minimum is no hop away, by a way no higher than its lowest hop. The film wasn't annealed about it. Only the neutral molecule was searched, whole or split into two hydroxyls. For those, each H in turn was also tried on every O within 6 Å of the chosen one, so they needn't be neighbours. The first starts lay within about 3.5 Å of the chosen O, and were followed wherever they relaxed to. No dispersion correction was added, which would lower a molecule's energy in the film. Its turning and rattling are treated as harmonic vibrations, which is crude in a wide void. A formation energy counts from the free molecule at rest. A site that has no such form, as one that traps nothing, has no value. Two sites that lead to one form count once. The methods share their sites, so they can agree on a difference that is only the sites' scatter. At 30 sites of ten such defects in three compositions, r²SCAN's search was repeated with up to twice the starts and other random shakes. Of their 55 forms, 51 kept their energy within 0.05 eV. The other four differed by 0.3 to 0.5 eV (20 to 35% of r²SCAN's mean gap), two each way, so a search can miss a lower form. In cells four times as large, relaxed again in r²SCAN at the lower cutoff and with no new search, 55 formation energies moved by 0.13 eV, and 39 levels by 0.12 (root mean squares; both about 9% of that gap). Those of charged added O, of two holes and of two trapped electrons moved by up to 0.5. At the same structures, 16 r²SCAN levels differed in VASP by 0.04 eV, and 47 formation energies by 0.08 (root mean squares; 3 and 6% of that gap). No energy or level of this defect in an amorphous film was compared with a measurement, so those and their trends with composition are unchecked. In crystals, the enthalpies of making Zn(OH)₂, GaOOH and In(OH)₃ from their metals' oxides and water vapour were compared with measured ones, at 298 K and with r²SCAN's harmonic modes. HSE06's were 20% off (0.14 eV for each H₂O; a root mean square), within our bar of 0.2 eV, DD-PBE0's 19%, HISS's 18% and r²SCAN's 6%. HSE06's changes between metals were off by 97% of the measured changes (0.2 eV), which misses our bar of 50%, mostly as it binds GaOOH's water too weakly. The other hybrids' were about as far off, and r²SCAN's by 25%."], "members": [{"member": "In:Ga:Zn = 3:1:1, cooled at 10 K/ps", "note": "Over 8 of 8 sites, with a standard error of about 0.10.", "r²SCAN": -0.74, "HSE06": -0.42, "DD-PBE0": -0.44, "HISS": -0.5, "HSE06, relaxed": -0.42}, {"member": "In:Ga:Zn = 3:2:1, cooled at 10 K/ps", "note": "Over 8 of 8 sites, with a standard error of about 0.09.", "r²SCAN": -0.57, "HSE06": -0.26, "DD-PBE0": -0.29, "HISS": -0.36, "HSE06, relaxed": -0.26}], "agreement": {"margin": 0.14, "all methods": {"on_each_member's_sign": {"agree": 2, "disagree": 0}, "on_each_pair's_order": {"agree": 0, "disagree": 0, "too_close_to_tell": 1}}, "HSE06 against r²SCAN": {"on_each_member's_sign": {"agree": 2, "disagree": 0}, "on_each_pair's_order": {"agree": 1, "disagree": 0}, "mean_difference": 0.315, "mean_absolute_difference_as_percent_of_the_mean_size": 48.1, "mean_absolute_difference_in_changes_between_members_as_percent_of_their_mean_size": 5.9}, "DD-PBE0 against r²SCAN": {"on_each_member's_sign": {"agree": 2, "disagree": 0}, "on_each_pair's_order": {"agree": 1, "disagree": 0}, "mean_difference": 0.29, "mean_absolute_difference_as_percent_of_the_mean_size": 44.3, "mean_absolute_difference_in_changes_between_members_as_percent_of_their_mean_size": 11.8}, "HISS against r²SCAN": {"on_each_member's_sign": {"agree": 2, "disagree": 0}, "on_each_pair's_order": {"agree": 0, "disagree": 0, "too_close_to_tell": 1}, "mean_difference": 0.225, "mean_absolute_difference_as_percent_of_the_mean_size": 34.4, "mean_absolute_difference_in_changes_between_members_as_percent_of_their_mean_size": 17.6}, "HSE06, relaxed against r²SCAN": {"on_each_member's_sign": {"agree": 2, "disagree": 0}, "on_each_pair's_order": {"agree": 1, "disagree": 0}, "mean_difference": 0.315, "mean_absolute_difference_as_percent_of_the_mean_size": 48.1, "mean_absolute_difference_in_changes_between_members_as_percent_of_their_mean_size": 5.9}}}, {"quantity": "the mean over sites of the energy of the lowest two hydroxyls over the lowest whole molecule's, in eV", "methods_and_checks": ["Plane-wave PAW DFT in our DFT code, in periodic amorphous cells of about 72 metal atoms that a learned potential quenched and r²SCAN relaxed. r²SCAN found the structures, and the hybrids are single points there. DD-PBE0 has 1/ε∞ of exact exchange, and HISS is a double range-separated hybrid. Each site is an O that was chosen beside its cell's widest void. \"HSE06, relaxed\" is no single point, but has each structure converged again in HSE06. At each charge DFT relaxed starting structures about the site. Where a first round of those gave a form of the wanted sort, with an even number of electrons, a learned potential proposed more. The lowest form of that sort was taken, which needn't be the lowest in the cell. Where hops were searched, it then settled, step by step, into any lower minimum that it reaches with its charge kept, either over less than 0.2 eV or, if that minimum is no hop away, by a way no higher than its lowest hop. The film wasn't annealed about it. Only the neutral molecule was searched, whole or split into two hydroxyls. For those, each H in turn was also tried on every O within 6 Å of the chosen one, so they needn't be neighbours. The first starts lay within about 3.5 Å of the chosen O, and were followed wherever they relaxed to. No dispersion correction was added, which would lower a molecule's energy in the film. Its turning and rattling are treated as harmonic vibrations, which is crude in a wide void. A formation energy counts from the free molecule at rest. A site that has no such form, as one that traps nothing, has no value. Two sites that lead to one form count once. The methods share their sites, so they can agree on a difference that is only the sites' scatter. At 30 sites of ten such defects in three compositions, r²SCAN's search was repeated with up to twice the starts and other random shakes. Of their 55 forms, 51 kept their energy within 0.05 eV. The other four differed by 0.3 to 0.5 eV (20 to 35% of r²SCAN's mean gap), two each way, so a search can miss a lower form. In cells four times as large, relaxed again in r²SCAN at the lower cutoff and with no new search, 55 formation energies moved by 0.13 eV, and 39 levels by 0.12 (root mean squares; both about 9% of that gap). Those of charged added O, of two holes and of two trapped electrons moved by up to 0.5. At the same structures, 16 r²SCAN levels differed in VASP by 0.04 eV, and 47 formation energies by 0.08 (root mean squares; 3 and 6% of that gap). No energy or level of this defect in an amorphous film was compared with a measurement, so those and their trends with composition are unchecked. In crystals, the enthalpies of making Zn(OH)₂, GaOOH and In(OH)₃ from their metals' oxides and water vapour were compared with measured ones, at 298 K and with r²SCAN's harmonic modes. HSE06's were 20% off (0.14 eV for each H₂O; a root mean square), within our bar of 0.2 eV, DD-PBE0's 19%, HISS's 18% and r²SCAN's 6%. HSE06's changes between metals were off by 97% of the measured changes (0.2 eV), which misses our bar of 50%, mostly as it binds GaOOH's water too weakly. The other hybrids' were about as far off, and r²SCAN's by 25%."], "members": [{"member": "In:Ga:Zn = 3:1:1, cooled at 10 K/ps", "note": "Over 8 of 8 sites, with a standard error of about 0.11.", "r²SCAN": -0.43, "HSE06": -0.48, "DD-PBE0": -0.5, "HISS": -0.61, "HSE06, relaxed": -0.48}, {"member": "In:Ga:Zn = 3:2:1, cooled at 10 K/ps", "note": "Over 7 of 8 sites, with a standard error of about 0.15.", "r²SCAN": -0.55, "HSE06": -0.52, "DD-PBE0": -0.52, "HISS": -0.55, "HSE06, relaxed": -0.51}], "agreement": {"margin": 0.21, "all methods": {"on_each_member's_sign": {"agree": 2, "disagree": 0}, "on_each_pair's_order": {"agree": 0, "disagree": 0, "too_close_to_tell": 1}}, "HSE06 against r²SCAN": {"on_each_member's_sign": {"agree": 2, "disagree": 0}, "on_each_pair's_order": {"agree": 0, "disagree": 0, "too_close_to_tell": 1}, "mean_difference": -0.01, "mean_absolute_difference_as_percent_of_the_mean_size": 8.2, "mean_absolute_difference_in_changes_between_members_as_percent_of_their_mean_size": null}, "DD-PBE0 against r²SCAN": {"on_each_member's_sign": {"agree": 2, "disagree": 0}, "on_each_pair's_order": {"agree": 0, "disagree": 0, "too_close_to_tell": 1}, "mean_difference": -0.02, "mean_absolute_difference_as_percent_of_the_mean_size": 10.2, "mean_absolute_difference_in_changes_between_members_as_percent_of_their_mean_size": null}, "HISS against r²SCAN": {"on_each_member's_sign": {"agree": 2, "disagree": 0}, "on_each_pair's_order": {"agree": 0, "disagree": 0, "too_close_to_tell": 1}, "mean_difference": -0.09, "mean_absolute_difference_as_percent_of_the_mean_size": 18.4, "mean_absolute_difference_in_changes_between_members_as_percent_of_their_mean_size": null}, "HSE06, relaxed against r²SCAN": {"on_each_member's_sign": {"agree": 2, "disagree": 0}, "on_each_pair's_order": {"agree": 0, "disagree": 0, "too_close_to_tell": 1}, "mean_difference": -0.005, "mean_absolute_difference_as_percent_of_the_mean_size": 9.2, "mean_absolute_difference_in_changes_between_members_as_percent_of_their_mean_size": null}}}]}